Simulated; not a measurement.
{"formula": "Nb14RuPd", "space_group": "Cmmm", "property": "orbital make-up of the electronic states", "method": {"name": "r²SCAN, with Löwdin's projections of the states", "program": "our DFT code", "known_error": "In our tests on 61 crystals, our DFT code and VASP agreed within 0.05 eV on a centre and 1 point on a share nine times in ten, but another choice of orbitals often changes a share by 10 to 60% of itself, and typically moves a centre by 0.1 eV, or by 0.3 for an early metal's d and 0.7 for a metal's p."}, "notes": ["Our DFT code projects the states on free atoms' orbitals, made orthogonal by Löwdin's method, and our own script averages over energy, so counts and shares are approximate.", "A shell's centre is the mean energy of the middle 80% of its filled states, over all its element's atoms, and its marks are the means around their 10% and 90% points. Its count includes its share of the bonds, so a formally empty shell has one too.", "Energies are from the Fermi level, and states are counted down to −12 eV, or −17 for Nb 4d. A shell may have gaps between its marks, so its centre is a mean and needn't be a level. Weight in a distant band can pull a mark far out, and the centre too.", "Densities of states are of both spins, and are converged to about 5%, except beside narrow peaks and in dips. Those at the Fermi level are averaged over about 0.1 eV, so beside a steep edge they take in its tail.", "The rest of the states lies in shells that aren't named, such as most elements' outer s, or in no orbital, as between the atoms. Most metals' empty p shells aren't projected on, so their neighbours' counts and shares take in part of that weight."], "values": {"filled_shells": {"Nb 4d": {"electrons_per_atom": 4.2, "centre_eV": -1.84, "lower_mark_eV": -3.7, "upper_mark_eV": -0.4}, "Ru 4d": {"electrons_per_atom": 7.2, "centre_eV": -2.79, "lower_mark_eV": -4.0, "upper_mark_eV": -1.1}, "Pd 4d": {"electrons_per_atom": 9.1, "centre_eV": -4.12, "lower_mark_eV": -4.7, "upper_mark_eV": -2.1}}, "states_at_the_fermi_level_per_eV_per_atom": 0.92, "mean_states_per_eV_per_atom_in_ranges_from_the_fermi_level": {"−1.5 to 0 eV": 1.25, "−0.3 to 0 eV": 1.02, "0 to 0.3 eV": 0.83, "0 to 1.5 eV": 0.76}, "shares_at_the_fermi_level_percent": {"Nb 4d": 81, "Ru 4d": 3, "Pd 4d": 2, "the rest": 14}, "states_at_the_fermi_level_per_eV_per_atom_of_its_element": {"Nb 4d": 0.85, "Ru 4d": 0.49, "Pd 4d": 0.35}}, "structure": {"cell": {"a": 6.566, "b": 9.325, "c": 9.126}, "sites": [["Nb", "2a", 0, 0, 0], ["Nb", "2b", 0.5, 0, 0], ["Nb", "4e", 0.25, 0.25, 0], ["Nb", "4f", 0.25, 0.25, 0.5], ["Nb", "8n", 0, 0.2483, 0.2549], ["Nb", "8o", 0.2571, 0, 0.2563], ["Ru", "2c", 0.5, 0, 0.5], ["Pd", "2d", 0, 0, 0.5]], "relaxed_in": "r²SCAN", "starting_structure": "a calculated one from the Alexandria database"}, "ground_state": {"method": "r²SCAN", "program": "our DFT code", "energy_above_hull_meV_per_atom": 24, "magnetic_order": "none"}, "notes_on_the_results": {"notes": ["Within 1.5 eV of the Fermi level the density of states, per eV and atom and averaged over about 0.1 eV, is highest (1.45) at −0.45 eV. Within 1.5 eV of the Fermi level it is lowest (0.64) at +0.65 eV."]}, "run_times": {"this_property": ["Our DFT code, r²SCAN single point with density of states (16 atoms, 196 k-points, 1,152-point k-mesh for the density of states): 52 s on 16 vCPUs (AMD EPYC)."]}}